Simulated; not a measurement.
{"formula": "Rb2MgTe2", "space_group": "Ibam", "property": "effective masses", "method": {"name": "r²SCAN+rVV10 without spin–orbit coupling or phonons, as the bare bands' conductivity masses, averaged over each edge's carriers at 300 K", "program": "The DFT code and BoltzTraP2 26.3.1", "known_error": "In our tests against HSE06 with spin–orbit coupling, r²SCAN's mean masses were 8% off for the electrons of 12 semiconductors and 13% off for the holes of nine, which were mostly too light."}, "notes": ["A carrier's mass is the harmonic mean over directions.", "The distance to the next band is the least at one k-point, among the states within 0.1 eV of the edge.", "Spin–orbit coupling on its heavy atoms can change the masses markedly.", "Coordinates of k are in the reciprocal axes of the conventional cell.", "The remaining notes are on the crystal's structure and ground state.", "The gap in r²SCAN+rVV10 is typically 20 to 30% too narrow, by our tests."], "values": {"electron_mass_mₑ": 0.26, "electron_masses_by_direction_mₑ": {"along c": 0.24, "along a": 0.25, "along b": 0.27}, "electron_density_of_states_mass_mₑ": 0.25, "effective_density_of_conduction_states_at_300_K_per_cm3": 3.2e+18, "conduction_bottom_at": "Γ", "distance_to_the_next_conduction_band_eV": 0.86, "hole_mass_mₑ": 1.8, "hole_masses_by_direction_mₑ": {"along c": 1.0, "along b": 1.9, "along a": 9.7}, "hole_density_of_states_mass_mₑ": 2.2, "effective_density_of_valence_states_at_300_K_per_cm3": 8.2e+19, "valence_top_at": "zone-boundary point k = (0, 1, 0)", "distance_to_the_next_valence_band_eV": 0.17}, "structure": {"cell": {"a": 7.701, "b": 14.654, "c": 7.117}, "sites": [["Rb", "8j", 0.1701, 0.355, 0], ["Mg", "4a", 0, 0, 0.25], ["Te", "8j", 0.1963, 0.1063, 0]], "relaxed_in": "r²SCAN+rVV10", "starting_structure": "a calculated one, made by putting other elements into a structure from the Materials Project or the Crystallography Open Database and relaxing it with the learned potential PET-OMat"}, "ground_state": {"method": "r²SCAN+rVV10", "program": "dft", "energy_above_hull_meV_per_atom": 0, "magnetic_order": "none"}, "run_times": {"this_property": ["r²SCAN+rVV10 single point with band energies (10 atoms, 32 k-points, bands at 30 k-points): 32 s on 4 vCPUs (Intel Xeon).", "r²SCAN+rVV10 single point with band energies, 5 runs (10 atoms, 32 k-points): from 9 s (bands at 84 k-points) to 18 s (bands at 320 k-points) on 16 vCPUs, summing to 70 s.", "BoltzTraP2, band interpolation and Boltzmann transport (10 atoms, 5 bands, 493 irreducible k-points): 18 s on 4 vCPUs (AMD EPYC).", "Together these used 22 vCPU-minutes."]}}